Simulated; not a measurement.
{"material": "amorphous SiO₂/largely crystalline HfO₂ with an oxide layer of 50% La and 50% Nb", "family": "dipole layers between amorphous silica and largely crystalline hafnia", "design": {"dopant": "La", "codopant": "Nb", "share": 50}, "added_cations_1e14_per_cm2": {"La": 3.63, "Nb": 3.63}, "method": "Learned potentials made this structure. NEP89 quenched the two films, and PET-MAD relaxed them, and then, with every mass set to 25 u, melted the middle of the stack at 5000 K, held it at 3200 K for 4.5 ps, cooled it to 1400 K in 9 ps and then to 100 K, and relaxed it. r²SCAN at 500 eV (PAW, Γ point, dipole correction) then relaxed it for up to 12 steps, towards 0.12 eV/Å. Atoms tagged 0 stayed where the potentials put them, and those tagged 2 moved as one body. The undoped stacks' and crystalline oxides' values were calculated beforehand in the DFT code, with the same PAW files. A threshold shift is the vacuum step of a blank, which is the same stack with a layer of HfO₂, less this stack's.", "check_against_measurements": "This method missed its check: for six elements, differences between mean shifts were 0.32 V off, where 0.25 was allowed and predicting no change gives 0.44. That supports a large change's direction, and not its size. The other quantities are unchecked. No measured shift was compared for Nb.", "limits": "There is no silicon channel, gate metal or fixed charge, and the layer was put at the interface by hand. The potentials have no explicit long-range electrostatics. PET-MAD's energies favour large dipoles more than r²SCAN's do, so it probably exaggerates differences between layers. The slab's free faces can set its gap. The melt's height is fixed by an assumed volume for each oxide, which the added thickness mostly repeats.", "note": "This is one small glass. Its step scatters from glass to glass by 0.6 to 1.2 V, depending on the layer, so only the mean of many is a prediction. A state's shares are as the DFT code divides it among the atoms, and another division would give other shares.", "zero_of_the_shifts": "The blank only adds HfO₂ to HfO₂, which should shift nothing, yet its vacuum step lies 0.26 ± 0.05 V from that of the stack with no layer, for an unknown cause. So the zero of these shifts is unsure by about that much, and those from the blank were mostly more negative than the measured ones.", "threshold_shift_of_all_cells_V": {"mean": -0.347, "standard_error": 0.067, "cells": 127, "mean_from_the_stack_with_no_layer": -0.077}, "r2SCAN": {"vacuum_step_hafnia_less_silica_eV": -1.906, "slab_gap_eV": 3.792, "highest_filled_state_shares": {"O": 0.95, "Si": 0.01, "Hf": 0.02, "Nb": 0.01, "La": 0.01}, "lowest_empty_state_shares": {"O": 0.37, "Si": 0.0, "Hf": 0.08, "Nb": 0.47, "La": 0.08}, "threshold_shift_V": 0.382, "largest_force_left_eV_per_angstrom": 0.087, "dopants": {"La": {"effective_coordination_number": 6.93, "oxygen_bond_angstrom": 2.533, "share_of_its_oxygens_on_Si": 0.23, "share_of_its_oxygens_on_Hf": 0.59}, "Nb": {"effective_coordination_number": 4.25, "oxygen_bond_angstrom": 1.897, "share_of_its_oxygens_on_Si": 0.11, "share_of_its_oxygens_on_Hf": 0.56}}, "Si_O_Si_bridges": 45, "oxygens_on_one_Si": 6, "O_O_bonds": 0}, "structure_from_the_learned_potentials": {"cell_angstrom": [10.5, 10.5, 30.0], "elements": "O Si Si O O O Si O O O O Si O Si Si O Si Si O O O Si Si O O O O O O O O O Si O O O Si Si O O O Si O O O O Si O Si O Si O O O O Si O O Si Si O O Si Si O O Si O Si O O O Hf O O Hf O O Hf O O O Hf Hf Hf O O Hf O O Hf O O Hf O O O Hf O O O O O O Hf Hf O O O O O O O O O O O Hf Hf O O O O O O Hf Hf O O Hf O O Hf Hf Hf O O O O Hf O Hf Hf Hf O Nb O O La O O O O O La Nb O O Nb Nb O O O O O O La La", "tags": "110111100111101011111011101101111001010000000011000001100111110010010000122122112221122122111222111111122111211212221221112122122211222221111221111111111111111111111111", "positions_angstrom": [[1.582, 2.49, 9.664], [1.713, 8.028, 9.565], [0.545, 3.571, 9.005], [0.729, 2.714, 12.096], [10.388, 4.379, 10.24], [7.12, 1.836, 11.707], [4.285, 2.926, 12.979], [4.433, 6.752, 5.418], [5.133, 9.379, 5.914], [5.335, 10.262, 10.76], [4.855, 5.507, 9.648], [10.315, 3.994, 11.812], [8.757, 1.1, 13.61], [8.955, 9.348, 7.055], [5.213, 10.413, 12.387], [5.259, 4.156, 5.474], [9.712, 6.37, 13.444], [9.314, 7.76, 10.797], [9.11, 7.396, 12.357], [4.788, 1.369, 13.013], [8.914, 3.388, 12.358], [8.358, 6.497, 8.309], [2.489, 9.616, 12.001], [5.521, 3.77, 12.328], [3.168, 3.092, 11.81], [4.256, 7.725, 7.856], [8.693, 6.59, 9.876], [0.156, 5.306, 12.666], [6.817, 6.023, 8.232], [3.852, 3.391, 14.454], [8.589, 9.161, 10.49], [6.62, 9.964, 13.038], [5.812, 0.73, 9.56], [9.848, 2.943, 8.031], [9.446, 10.3, 8.269], [3.93, 9.478, 12.759], [4.066, 5.213, 5.852], [1.975, 2.188, 11.224], [5.896, 3.523, 7.885], [5.955, 1.586, 5.959], [10.474, 4.151, 5.742], [6.244, 3.152, 6.339], [1.408, 8.662, 8.092], [2.59, 8.597, 5.851], [10.284, 9.016, 6.13], [8.441, 7.936, 7.629], [6.236, 3.029, 11.087], [9.465, 1.061, 10.883], [6.064, 0.06, 6.573], [7.864, 3.404, 6.152], [1.165, 8.214, 6.559], [2.559, 4.74, 5.405], [1.379, 4.453, 7.908], [7.409, 0.789, 9.373], [2.234, 0.662, 11.573], [1.242, 4.994, 6.356], [0.971, 6.608, 6.388], [2.473, 6.603, 9.392], [8.661, 1.753, 12.157], [8.788, 0.085, 9.741], [5.265, 2.194, 10.052], [7.007, 4.118, 10.167], [9.262, 3.897, 6.817], [3.867, 6.323, 8.645], [2.623, 8.913, 10.541], [5.434, 0.229, 8.073], [4.122, 8.143, 6.258], [0.356, 7.81, 10.384], [6.134, 4.733, 8.946], [9.126, 5.378, 7.458], [7.634, 10.082, 6.416], [3.843, 5.244, 7.452], [9.313, 6.618, 16.268], [5.617, 7.653, 22.778], [5.616, 10.376, 22.585], [0.204, 7.673, 19.008], [9.117, 7.652, 22.777], [7.369, 5.166, 24.54], [4.177, 9.545, 16.366], [0.653, 9.23, 20.15], [9.119, 10.376, 22.586], [0.366, 2.726, 24.59], [9.117, 3.874, 24.167], [9.308, 10.352, 20.459], [5.344, 0.094, 19.912], [3.866, 5.167, 24.54], [9.115, 2.402, 22.777], [0.719, 9.044, 14.879], [3.866, 7.975, 24.592], [7.366, 2.725, 24.595], [9.176, 5.075, 20.48], [2.015, 1.012, 18.761], [0.2, 7.044, 14.566], [9.118, 9.123, 24.168], [0.368, 7.975, 24.591], [0.368, 10.417, 24.542], [4.43, 7.746, 17.348], [2.141, 0.104, 20.474], [0.37, 1.116, 21.018], [6.551, 4.358, 15.848], [0.224, 2.182, 16.874], [0.33, 4.023, 19.839], [2.936, 3.775, 19.652], [0.366, 5.167, 24.54], [2.118, 3.873, 24.166], [1.313, 2.761, 18.486], [3.822, 6.168, 20.913], [3.574, 9.224, 20.09], [7.367, 10.416, 24.542], [9.252, 1.104, 18.912], [3.923, 1.176, 20.929], [9.119, 5.126, 22.582], [9.218, 6.218, 18.765], [2.118, 10.375, 22.585], [5.618, 5.127, 22.584], [5.618, 2.402, 22.779], [7.578, 6.33, 20.88], [5.618, 3.873, 24.167], [7.366, 6.538, 23.066], [5.957, 9.52, 15.513], [7.339, 0.682, 20.668], [4.544, 6.298, 15.008], [2.118, 2.401, 22.777], [8.93, 9.148, 15.106], [3.867, 2.726, 24.593], [3.867, 1.286, 23.068], [7.342, 7.282, 19.073], [7.368, 7.974, 24.594], [2.116, 5.126, 22.584], [2.117, 9.122, 24.168], [5.972, 8.621, 19.677], [8.807, 8.688, 19.444], [0.366, 6.537, 23.066], [5.618, 9.123, 24.168], [0.366, 1.287, 23.067], [2.117, 7.653, 22.775], [3.867, 10.417, 24.543], [0.254, 6.414, 20.931], [7.801, 3.558, 20.482], [1.993, 5.286, 20.453], [4.294, 4.795, 17.14], [7.366, 1.287, 23.068], [3.866, 6.538, 23.066], [4.169, 7.491, 19.273], [10.366, 5.039, 16.504], [5.61, 5.875, 16.396], [2.527, 3.165, 16.958], [0.665, 0.522, 14.904], [5.245, 4.19, 20.346], [4.81, 0.068, 17.995], [2.094, 6.754, 19.012], [1.113, 3.382, 14.622], [2.427, 8.774, 15.729], [3.397, 0.912, 15.746], [8.957, 3.262, 15.448], [7.823, 2.304, 19.067], [7.293, 1.383, 15.784], [5.695, 6.03, 18.965], [7.515, 10.3, 14.734], [1.674, 1.923, 15.565], [0.049, 8.026, 17.073], [8.623, 5.738, 14.457], [8.211, 3.424, 17.735], [7.368, 6.917, 17.008], [5.914, 2.158, 18.966], [1.34, 9.069, 12.976], [5.043, 2.501, 16.504], [2.433, 5.206, 15.556]]}, "structure_after_r2SCAN": {"cell_angstrom": [10.5, 10.5, 30.0], "elements": "O Si Si O O O Si O O O O Si O Si Si O Si Si O O O Si Si O O O O O O O O O Si O O O Si Si O O O Si O O O O Si O Si O Si O O O O Si O O Si Si O O Si Si O O Si O Si O O O Hf O O Hf O O Hf O O O Hf Hf Hf O O Hf O O Hf O O Hf O O O Hf O O O O O O Hf Hf O O O O O O O O O O O Hf Hf O O O O O O Hf Hf O O Hf O O Hf Hf Hf O O O O Hf O Hf Hf Hf O Nb O O La O O O O O La Nb O O Nb Nb O O O O O O La La", "tags": "110111100111101011111011101101111001010000000011000001100111110010010000122122112221122122111222111111122111211212221221112122122211222221111221111111111111111111111111", "positions_angstrom": [[1.555, 2.445, 9.627], [1.721, 8.02, 9.556], [0.545, 3.571, 9.005], [0.762, 2.722, 12.064], [10.427, 4.41, 10.23], [7.178, 1.896, 11.714], [4.275, 2.885, 12.892], [4.433, 6.752, 5.418], [5.133, 9.379, 5.914], [5.39, 10.243, 10.735], [4.855, 5.503, 9.647], [10.395, 4.044, 11.801], [8.851, 1.2, 13.585], [8.955, 9.348, 7.055], [5.271, 10.393, 12.356], [5.259, 4.156, 5.474], [9.826, 6.391, 13.451], [9.327, 7.771, 10.809], [9.145, 7.392, 12.382], [4.817, 1.352, 12.942], [8.983, 3.461, 12.346], [8.358, 6.497, 8.309], [2.537, 9.579, 11.973], [5.511, 3.774, 12.318], [3.192, 3.041, 11.702], [4.256, 7.725, 7.856], [8.696, 6.613, 9.88], [0.266, 5.373, 12.614], [6.817, 6.023, 8.232], [3.751, 3.302, 14.361], [8.618, 9.19, 10.525], [6.694, 10.012, 13.016], [5.838, 0.735, 9.547], [9.848, 2.943, 8.031], [9.446, 10.3, 8.269], [3.986, 9.458, 12.728], [4.066, 5.213, 5.852], [1.972, 2.139, 11.172], [5.896, 3.523, 7.885], [5.955, 1.586, 5.959], [10.474, 4.151, 5.742], [6.244, 3.152, 6.339], [1.408, 8.662, 8.092], [2.59, 8.597, 5.851], [10.284, 9.016, 6.13], [8.441, 7.936, 7.629], [6.257, 3.045, 11.078], [9.5, 1.104, 10.85], [6.064, 0.06, 6.573], [7.864, 3.404, 6.152], [1.165, 8.214, 6.559], [2.559, 4.74, 5.405], [1.379, 4.453, 7.908], [7.432, 0.81, 9.369], [2.219, 0.622, 11.564], [1.242, 4.994, 6.356], [0.971, 6.608, 6.388], [2.465, 6.588, 9.382], [8.726, 1.824, 12.119], [8.807, 0.098, 9.74], [5.292, 2.192, 10.058], [7.022, 4.132, 10.162], [9.262, 3.897, 6.817], [3.867, 6.323, 8.645], [2.668, 8.899, 10.505], [5.434, 0.229, 8.073], [4.122, 8.143, 6.258], [0.367, 7.827, 10.387], [6.134, 4.733, 8.946], [9.126, 5.378, 7.458], [7.634, 10.082, 6.416], [3.843, 5.244, 7.452], [9.518, 6.531, 16.336], [5.771, 7.691, 22.661], [5.77, 10.414, 22.468], [0.352, 7.746, 18.955], [9.27, 7.691, 22.66], [7.522, 5.205, 24.422], [4.281, 9.602, 16.284], [0.818, 9.339, 20.01], [9.273, 10.414, 22.468], [0.52, 2.764, 24.472], [9.27, 3.912, 24.049], [9.469, 10.428, 20.338], [5.489, 0.155, 19.794], [4.02, 5.205, 24.423], [9.269, 2.44, 22.66], [0.794, 9.137, 14.834], [4.02, 8.013, 24.475], [7.52, 2.763, 24.478], [9.313, 5.124, 20.36], [2.125, 1.135, 18.64], [0.289, 7.094, 14.576], [9.272, 9.161, 24.051], [0.521, 8.013, 24.474], [0.521, 10.456, 24.425], [4.535, 7.807, 17.272], [2.297, 0.223, 20.336], [0.522, 1.191, 20.919], [6.643, 4.384, 15.793], [0.378, 2.097, 16.618], [0.451, 4.096, 19.693], [3.064, 3.822, 19.524], [0.52, 5.206, 24.423], [2.271, 3.911, 24.049], [1.328, 2.825, 18.257], [3.956, 6.214, 20.805], [3.713, 9.313, 19.972], [7.52, 10.454, 24.425], [9.452, 1.206, 18.802], [4.087, 1.259, 20.82], [9.272, 5.165, 22.465], [9.349, 6.274, 18.644], [2.271, 10.414, 22.468], [5.771, 5.165, 22.466], [5.771, 2.44, 22.662], [7.728, 6.389, 20.769], [5.771, 3.912, 24.05], [7.52, 6.576, 22.949], [6.087, 9.543, 15.48], [7.502, 0.752, 20.534], [4.692, 6.358, 14.944], [2.271, 2.44, 22.66], [9.103, 9.359, 15.084], [4.021, 2.764, 24.475], [4.02, 1.325, 22.951], [7.475, 7.356, 18.975], [7.521, 8.013, 24.476], [2.27, 5.165, 22.466], [2.271, 9.161, 24.05], [6.11, 8.694, 19.564], [8.955, 8.742, 19.384], [0.52, 6.575, 22.948], [5.772, 9.162, 24.051], [0.519, 1.325, 22.95], [2.27, 7.692, 22.658], [4.02, 10.455, 24.426], [0.39, 6.468, 20.819], [7.942, 3.611, 20.367], [2.13, 5.317, 20.317], [4.389, 4.867, 17.092], [7.52, 1.326, 22.951], [4.02, 6.576, 22.948], [4.295, 7.557, 19.187], [10.717, 5.051, 16.591], [5.742, 5.914, 16.337], [2.619, 3.224, 16.812], [1.005, 0.613, 14.546], [5.359, 4.233, 20.212], [4.938, 0.15, 17.896], [2.234, 6.817, 18.918], [1.136, 3.534, 14.513], [2.494, 8.86, 15.707], [3.571, 0.962, 15.663], [9.109, 3.214, 15.3], [7.979, 2.372, 18.942], [7.387, 1.435, 15.765], [5.835, 6.096, 18.856], [7.607, 10.376, 14.704], [1.881, 2.046, 15.303], [0.156, 8.059, 17.02], [8.828, 5.66, 14.506], [8.435, 3.511, 17.645], [7.51, 6.954, 16.924], [6.064, 2.246, 18.848], [1.412, 8.966, 12.937], [5.12, 2.552, 16.473], [2.528, 5.327, 15.51]]}, "run_times": ["melt and quench of 2 cells with the learned potential PET-MAD, 64 runs (168 atoms): 2,417 to 5,120 s each on 4 vCPUs (AMD EPYC, Intel Xeon).", "r²SCAN relaxation, 127 runs (168 atoms): 125 to 1,059 s each on 16 vCPUs (AMD EPYC, Intel Xeon).", "HSE06 single point, 4 runs (168 atoms): 414 to 1,059 s each on 16 vCPUs (AMD EPYC, Intel Xeon)."]}